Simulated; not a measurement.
{"formula": "RbZn2In2F7", "space_group": "R32", "property": "band gap", "method": {"name": "HSE06, without phonons or spin–orbit coupling, but for the values that name the coupling", "program": "dft", "known_error": "In our tests on 31 oxides and halides of Zn, Cd, Ga, In, Ge, Sn or Sb, HSE06's gap was nearly always narrower than the measured one, by 0.55 eV on average."}, "notes": ["HSE06's band edges were sought on its k-mesh, at points where the ground state's bands lie at or near their edges, and where its own levels pointed to a narrower gap. So a place that symmetry doesn't fix is usually taken from those bands, and is only rough.", "Coordinates of k are in the reciprocal axes of the conventional cell."], "structure": {"cell": {"a": 5.866, "c": 23.754}, "sites": [["Rb", "3a", 0, 0, 0], ["Zn", "6c", 0, 0, 0.4186], ["In", "6c", 0, 0, 0.203], ["F", "3b", 0, 0, 0.5], ["F", "18f", 0.0135, 0.42, 0.934]], "relaxed_in": "r²SCAN", "starting_structure": "a calculated one from the Alexandria database"}, "values": {"band_gap_eV": 2.15, "gap_type": "indirect", "valence_top_at": "Γ", "conduction_bottom_at": "near k = (0.34, 0.34, 0.11)", "least_direct_gap_eV": 2.95, "least_direct_gap_at": "near k = (0.05, 0.02, 1.5)", "band_gap_with_spin_orbit_eV": 2.14}, "ground_state": {"method": "r²SCAN", "program": "dft", "energy_above_hull_meV_per_atom": 107, "band_gap_eV": 1.76, "magnetic_order": "none"}, "notes_on_the_results": {"notes": ["The gap with spin–orbit coupling is HSE06's, less the 0.01 eV that the coupling takes from the gap in r²SCAN on this structure."]}, "run_times": {"this_property": ["HSE06 single point with band energies (12 atoms, 49 k-points, bands at 4 k-points): 33 s on 16 vCPUs (Intel Xeon).", "r²SCAN+SOC single point with band energies (12 atoms, 49 k-points, with a search for the band edges over many further k-points): 33 s on 16 vCPUs (Intel Xeon).", "Together these used 18 vCPU-minutes.", "Of these, the runs added for a study of the band edges with spin–orbit coupling (methods run: r²SCAN+SOC) used 8.8 vCPU-minutes.", "A calculation may also rest on runs that weren't added for it."]}}